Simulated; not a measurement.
{"formula": "GdVO4", "space_group": "I4_1/amd", "property": "lattice thermal conductivity", "of": {"temperature_K": 600}, "method": {"name": "the phonons' Boltzmann equation with three-phonon, four-phonon and isotope scattering but none by spins, and wave-like tunnelling between branches, on forces from r²SCAN", "program": "The DFT code, phono3py 4.13 and FourPhonon 1.3, with our own scripts for the force constants"}, "notes": ["The conductivity is a mean over directions, for the perfect lattice as it is at 0 K, whether or not that survives to this temperature.", "The force constants were fitted to the forces in 76 randomly displaced supercells, with Born charges found by perturbation theory with PBEsol+U, on the crystal as relaxed in that.", "The forces are those of its antiferromagnetic order at 0 K. Heat that the spins carry is left out, and so is their scattering of phonons. In our test at 300 K, MnF₂, MnO and MnTe, and NiO and Fe₂O₃ with a U, came out at 0.7 to 1.4 times their measured conductivities, but Cr₂O₃ at 3.4 times.", "The strongest bonds set the cubic forces' share, which says little of a loosely held atom.", "The carriers' medians are weighted by the heat that each mode carries, and that of the free path needn't be the product of the other two. These medians follow whichever modes still carry the heat, so more scattering can raise them.", "Branches are counted from the lowest at each wavevector.", "The phonons' mesh has 686 wavevectors, and a listed mode's share of the heat is that of all its equivalent wavevectors together. The modes nearest Γ also stand for the longer waves that the mesh misses, so their shares, and those of the lowest frequencies, depend on the mesh.", "Tunnelling between branches is in the conductivity, and is left out of the shares of the heat and of the medians. Tunnelling isn't calculated again for any figure in grains, with one isotope or without four-phonon scattering.", "The grains' walls are taken to scatter every phonon.", "The heat capacity and the diffusivity too are the vibrations' alone.", "Wavevectors q are in the reciprocal axes of the conventional cell.", "The remaining notes are on the crystal's structure and ground state.", "In a wide-gap oxide of Ti, V, Nb, Ta, Mo or W, the gap in r²SCAN is typically 0 to 15% below the measured edge of absorption, by our tests.", "r²SCAN can choose the wrong magnetic order, or give one to a crystal that really has none."], "caution": "Some of these results are doubtful; see the notes after them.", "structure": {"origin_choice": 2, "cell": {"a": 7.215, "c": 6.34}, "sites": [["Gd", "4a", 0, 0.75, 0.125], ["V", "4b", 0, 0.25, 0.375], ["O", "16h", 0, 0.0677, 0.2032]], "relaxed_in": "r²SCAN", "starting_structure": "a measured one from the Crystallography Open Database"}, "values": {"conductivity_W_per_m_K": 4.1, "conductivity_by_axis_W_per_m_K": {"a": 3.7, "b": 3.7, "c": 4.7}, "isotopically_pure_conductivity_W_per_m_K": 4.1, "conductivity_in_100_nm_grains_W_per_m_K": 3.3, "lattice_thermal_diffusivity_mm2_per_s": 1.5, "isochoric_heat_capacity_MJ_per_m3_K": 2.74, "heat_carriers": {"median_free_path_nm": 17, "median_speed_km_per_s": 3.1, "median_lifetime_ps": 5.0, "percent_of_heat_capacity_that_carries_half_the_heat": 1.2}, "frequency_below_which_heat_is_carried_cm-1": {"50%": 63, "90%": 252}, "percent_of_heat_by_frequency_cm-1": {"0 to 50": 32, "50 to 100": 44, "100 to 150": 9, "150 to 200": 4, "200 to 250": 0, "250 to 300": 1, "300 to 350": 3, "350 to 400": 1, "over 400": 5}, "percent_of_heat_by_branch": {"1": 35, "2": 25, "3": 18, "4": 1, "5": 2, "6": 3, "7 to 36": 16}, "modes_that_carry_the_most_heat": [{"branch": 1, "at": "q = (1/7, 0, 0)", "equivalent_wavevectors": 4, "frequency_cm-1": 12, "speed_km_per_s": 1.7, "lifetime_ps": 180, "percent_of_heat": 3.6}, {"branch": 3, "at": "q = (1/7, 0, 1/7)", "equivalent_wavevectors": 8, "frequency_cm-1": 64, "speed_km_per_s": 6.4, "lifetime_ps": 6.6, "percent_of_heat": 3.6}, {"branch": 3, "at": "q = (1/7, 0, 0)", "equivalent_wavevectors": 4, "frequency_cm-1": 43, "speed_km_per_s": 6.2, "lifetime_ps": 11, "percent_of_heat": 2.9}, {"branch": 2, "at": "q = (1/7, 0, 0)", "equivalent_wavevectors": 4, "frequency_cm-1": 19, "speed_km_per_s": 2.8, "lifetime_ps": 48, "percent_of_heat": 2.6}, {"branch": 3, "at": "q = (1/7, 1/7, 1/7)", "equivalent_wavevectors": 8, "frequency_cm-1": 70, "speed_km_per_s": 6.0, "lifetime_ps": 5.8, "percent_of_heat": 2.4}, {"branch": 2, "at": "q = (1/7, 0, 1/7)", "equivalent_wavevectors": 8, "frequency_cm-1": 40, "speed_km_per_s": 4.1, "lifetime_ps": 11, "percent_of_heat": 2.4}, {"branch": 1, "at": "q = (1/7, 0, 1/7)", "equivalent_wavevectors": 8, "frequency_cm-1": 24, "speed_km_per_s": 2.6, "lifetime_ps": 27, "percent_of_heat": 2.4}, {"branch": 1, "at": "q = (2/7, 1/7, 1/7)", "equivalent_wavevectors": 16, "frequency_cm-1": 47, "speed_km_per_s": 3.9, "lifetime_ps": 7.8, "percent_of_heat": 2.2}], "heat_capacity_weighted_anharmonic_linewidth_percent_of_frequency": 4.2, "cubic_forces_at_classical_thermal_displacements_percent_of_harmonic": 19, "four_phonon_percent_of_heat_carrying_phonons_scattering": 12, "tunnelling_percent_of_conductivity": 11}, "measured": ["The measured thermal conductivity of the lattice is 12.3 W/(m K), along c, at 300 K, by steady-state heat flow, on a single crystal (Zagumennyi et al., Quantum Electronics, 2008).", "The measured thermal conductivity of the lattice is 8.5 W/(m K), in the basal plane, at room temperature, by a quasi-one-dimensional flash method, on a single crystal (Sato and Taira, Conference on Lasers and Electro-Optics, 2006).", "Defects scatter too, so a real sample's value tends to lie below a perfect crystal's."], "ground_state": {"method": "r²SCAN", "program": "dft", "energy_above_hull_meV_per_atom": 0, "magnetic_order": "antiferromagnetic"}, "notes_on_the_results": {"notes": ["The conductivity would be 16% higher without four-phonon scattering, and 1% higher in the relaxation-time approximation.", "Our own correction for the longest sound waves, which phono3py's mesh samples poorly, gives 10% of the conductivity.", "At 600 K its phonons are strongly damped. Heat then also shifts their frequencies, which is left out, and can change the value by a third or more.", "A separate calculation of its harmonic spectrum, by frozen waves, found no imaginary mode at its own wavevectors."], "on_the_method": {"known_error": "In our test of r²SCAN near 300 K on 7 crystals with such strongly damped phonons, it was typically a factor of 1.4 from the measured value, and mostly too low. None of those was a metal or a magnet, or held hydrogen."}}, "run_times": {"this_property": ["Drawing of randomly displaced supercells: 1 s on 4 vCPUs (Intel Xeon).", "r²SCAN single point, 60 runs (spin-polarised): from 16 s (36 atoms, 2×2×2 k-mesh) to 3.0 min (60 atoms, 9 k-points) on 16 vCPUs, summing to 44 min.", "r²SCAN single point, 20 runs (spin-polarised): from 32 s (36 atoms, 4 k-points) to 3.2 min (48 atoms, 4 k-points) on 4 vCPUs, summing to 34 min.", "PBEsol+U single point, 2 runs (12 atoms, spin-polarised): 12 s (4×4×4 k-mesh) and 32 s (256 k-points) on 4 vCPUs (AMD EPYC).", "PBEsol+U relaxation (12 atoms, 4×4×4 k-mesh, spin-polarised, 6 steps): 54 s on 4 vCPUs (AMD EPYC).", "PBEsol+U single point with band energies, 2 runs (12 atoms, 256 k-points, spin-polarised): 38 s (bands at 4 k-points) and 62 s (bands at 60 k-points) on 4 vCPUs (AMD EPYC).", "PBEsol+U DFPT permittivity and Born charges with their ground state (12 atoms, 4×4×4 k-mesh, spin-polarised): 62 s on 16 vCPUs (AMD EPYC).", "phono3py and FourPhonon, phonon Boltzmann transport with three-phonon scattering and randomly sampled four-phonon processes, after a fit of force constants to given forces (12 atoms, 686 three-phonon q-points): 3.0 min on 16 vCPUs (AMD EPYC).", "Together these used 15 vCPU-hours."]}}